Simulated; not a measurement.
{"formula": "RbK2DyV2O8", "space_group": "P-3m1", "property": "effective masses", "method": {"name": "r²SCAN without spin–orbit coupling or phonons, as the bare bands' conductivity masses, averaged over each edge's carriers at 300 K", "program": "Our DFT code and BoltzTraP2 26.3.1"}, "notes": ["A carrier's mass is the harmonic mean over directions.", "The distance to the next band is the least at one k-point, among the states within 0.1 eV of the edge.", "Real 4f levels, which are left out, can lie within the gap, and then take the place of a band edge.", "The remaining notes are on the crystal's structure and ground state.", "Dy is calculated as trivalent, with its 4f electrons held in the core, so their moment and levels are left out. Its PAW file is pslibrary's, regenerated with an added f projector that was set by agreement with VASP.", "The gap in r²SCAN is usually too narrow, but the 4f levels that are left out, above all Pr's and Tb's, can really lie inside a wide gap, and make the real one narrower still."], "caution": "Some of these results are doubtful; see the notes after them.", "values": {"electron_mass_mₑ": 1.7, "electron_masses_by_direction_mₑ": {"in the ab plane": 1.4, "along c": 3.5}, "electron_density_of_states_mass_mₑ": 2.7, "effective_density_of_conduction_states_at_300_K_per_cm3": 1.1e+20, "conduction_bottom_at": "Γ", "distance_to_the_next_conduction_band_eV": 0.0, "hole_mass_mₑ": 3.6, "hole_masses_by_direction_mₑ": {"in the ab plane": 3.5, "along c": 3.6}, "hole_density_of_states_mass_mₑ": 10, "effective_density_of_valence_states_at_300_K_per_cm3": 8e+20, "valence_top_at": "M", "distance_to_the_next_valence_band_eV": 0.0}, "structure": {"cell": {"a": 5.937, "c": 7.625}, "sites": [["Rb", "1a", 0, 0, 0], ["K", "2d", "1/3", "2/3", 0.3113], ["Dy", "1b", 0, 0, 0.5], ["V", "2d", "1/3", "2/3", 0.7551], ["O", "2d", "1/3", "2/3", 0.9712], ["O", "6i", 0.1756, 0.8244, 0.6748]], "relaxed_in": "r²SCAN", "starting_structure": "a calculated one from the Materials Project"}, "ground_state": {"method": "r²SCAN", "program": "our DFT code", "energy_above_hull_meV_per_atom": 0, "magnetic_order_without_4f_moments": "none"}, "notes_on_the_results": {"notes": ["Two bands meet at the conduction bottom, to within 5 meV."], "on_the_method": {"known_error": "We have no test on bands as narrow as its holes', whose masses depend strongly on the functional, and whose real carriers often hop as small polarons."}}, "run_times": {"this_property": ["Our DFT code, r²SCAN single point with band energies, 2 runs (14 atoms, 48 k-points): 8 s (bands at 1 k-point) and 12 s (bands at 38 k-points) on 4 vCPUs (Intel Xeon).", "Our DFT code, r²SCAN single point with band energies, 4 runs (14 atoms, 48 k-points): from 10 s (bands at 264 k-points) to 17 s (bands at 320 k-points) on 16 vCPUs (Intel Xeon), summing to 57 s.", "BoltzTraP2, band interpolation and Boltzmann transport (14 atoms, 9 bands, 495 irreducible k-points): 11 s on 4 vCPUs (AMD EPYC).", "Together these used 17 vCPU-minutes."]}}